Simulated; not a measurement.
{"formula": "CsAgNpS3", "space_group": "Cmcm", "property": "vacancy", "of": {"defect": "Cs vacancy", "charge": 0}, "method": {"name": "r²SCAN+rVV10 supercell, relaxed in a fixed cell", "program": "dft", "known_error": "In 25 pure metals the vacancy's energy was 0.3 eV from the measured one on average and up to 1.1 eV off, and five vacancies other than O's in compounds with a gap were 0.2 to 1.1 eV too low; no alloy or metallic compound was checked, and of magnetic compounds only two oxides, whose O vacancies were 0.3 and 0.9 eV too high."}, "notes": ["It is in a ferromagnetic supercell of 60 atoms that repeats every 10.5 Å.", "In the compound the chemical potential of Cs is at most its element's, and wherever it is lower, the vacancy costs less by as much.", "Only the neutral defect was calculated, though in a crystal with a gap a charged one may cost less.", "The values leave out spin–orbit coupling.", "The remaining notes are on the crystal's structure and ground state.", "A partly filled 5f shell has several states in r²SCAN, and a calculation can end in one that is up to 0.1 eV per atom above the lowest, with another gap and another ranking of the magnetic orders.", "The ground state's moments on neptunium are the spins alone, without the orbital moments that spin–orbit coupling brings. The real moments on neptunium, and their order, may be quite different, or they may vanish.", "r²SCAN puts the filled 5f levels of neptunium too high and the empty ones too low, so the real gap may be much wider than r²SCAN's.", "r²SCAN+rVV10 can choose the wrong magnetic order, or give one to a crystal that really has none."], "caution": "Some of these results are doubtful; see the notes after them.", "structure": {"cell": {"a": 4.102, "b": 15.105, "c": 10.474}, "sites": [["Cs", "4c", 0, 0.2589, 0.25], ["Ag", "4c", 0, 0.5447, 0.25], ["Np", "4a", 0, 0, 0], ["S", "4c", 0, 0.9456, 0.25], ["S", "8f", 0, 0.383, 0.5382]], "relaxed_in": "r²SCAN+rVV10", "starting_structure": "a measured one from the Crystallography Open Database"}, "values": {"formation_energy_with_its_atom_put_in_its_element_eV": 3.95, "the_same_with_no_atom_moved_eV": 4.08, "element_as": "bcc Cs (space group Im-3m)", "change_of_net_moment_muB": -1.0}, "ground_state": {"method": "r²SCAN+rVV10", "program": "dft", "energy_above_hull_meV_per_atom": 0, "magnetic_order": "ferromagnetic", "kind_of_order_is_decided_in_this_method": false}, "notes_on_the_results": {"notes": ["Relaxing moves the nearest atoms: 8 S by 0.05 Å outwards on average; 2 Ag by 0.03 Å inwards; 2 Cs by 0.24 Å inwards.", "The crystal's gap in r²SCAN+rVV10 is 0.91 eV, and the vacancy leaves 1.0 empty states about 0.1 eV above the valence band.", "A learned potential (PET-OMat) gave DFT its first guess, and found no other low minimum by pushing the atoms around this vacancy.", "The supercell may have ended in another state of the 5f electrons than the perfect crystal, which would shift this energy.", "The remaining notes are on the crystal's structure and ground state.", "The magnetic order is undecided, since the lowest states are too close to rank with confidence."]}, "run_times": {"this_property": ["The learned potential PET-OMat, relaxations of a supercell with a vacancy (59 atoms, 1 defect position): 30 s on 16 vCPUs (Intel Xeon).", "r²SCAN+rVV10 relaxation in a fixed cell, 2 runs (8 k-points, spin-polarised, 5 steps): 9.9 min (60 atoms) and 20 min (59 atoms) on 16 vCPUs (AMD EPYC).", "r²SCAN+rVV10 single point, 3 runs (spin-polarised): from 2.2 min (12 atoms, 120 k-points) to 7.2 min (59 atoms, 8 k-points) on 16 vCPUs (AMD EPYC), summing to 16 min.", "r²SCAN+rVV10 single point (12 atoms, 40 k-points, spin-polarised): 7.9 min on 4 vCPUs (Intel Xeon).", "r²SCAN+rVV10 single point (59 atoms, 24 k-points, spin-polarised): 31 min on 32 vCPUs (Intel Xeon).", "Together these used 29 vCPU-hours.", "Its runs, timed or not, include those on the perfect crystal, but not any shared ones behind its element's energy."]}}